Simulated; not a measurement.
{"formula": "Cs3Ba2NpS6", "space_group": "C2/m", "property": "electric field gradients and quadrupole couplings", "method": {"name": "r²SCAN+rVV10", "program": "dft", "known_error": "In our tests on 74 crystals, none a known magnet or with a U, 83 quadrupole couplings lay typically 10% from the measured ones, but small ones can be far off, and in four salts with nearly degenerate d orbitals Fe's Mössbauer splittings were mostly 1.6 to 3 times too large."}, "notes": ["The gradients are for atoms at rest. Vzz is the tensor's principal value of largest size. A coupling is the size of eQVzz/h, for the isotope's tabulated quadrupole moment Q (Stone, IAEA, INDC(NDS)-0833, 2021). A site's number counts its element's sites in the structure's order.", "Spin–orbit coupling is left out, which can move the gradients at and beside Np. In our tests it moved some heavy elements' by next to nothing, and Bi's in Bi₂Se₃ by over half.", "The gradients are those of the magnetic state, whose order, uneven filling of the orbitals or slight distortion can give a site a gradient or an asymmetry that the structure's symmetry forbids. Where it makes a site's atoms differ, the largest is given. An NQR line leaves out the hyperfine field of that order, which would split it.", "The remaining notes are on the crystal's structure and ground state.", "A partly filled 5f shell has several states in r²SCAN, and a calculation can end in one that is up to 0.1 eV per atom above the lowest, with another gap and another ranking of the magnetic orders.", "The ground state's moments on neptunium are the spins alone, without the orbital moments that spin–orbit coupling brings. The real moments on neptunium, and their order, may be quite different, or they may vanish.", "r²SCAN puts the filled 5f levels of neptunium too high and the empty ones too low, so the real gap may be much wider than r²SCAN's.", "r²SCAN+rVV10 can choose the wrong magnetic order, or give one to a crystal that really has none."], "caution": "The crystal's structure or ground state is in some doubt; see the notes after the results.", "structure": {"cell": {"a": 7.662, "b": 13.204, "c": 8.337, "beta": 107.69}, "sites": [["Cs", "2a", 0, 0, 0], ["Cs", "4g", 0, 0.3243, 0], ["Ba", "4h", 0, 0.1656, 0.5], ["Np", "2d", 0, 0.5, 0.5], ["S", "4i", 0.2821, 0, 0.6955], ["S", "8j", 0.206, 0.3574, 0.6904]], "relaxed_in": "r²SCAN+rVV10", "starting_structure": "a calculated one from the Alexandria database"}, "values": {"sites": {"Cs1": {"Vzz_1e21_V_per_m2": -15.6, "asymmetry": 0.16, "isotope": "133Cs", "quadrupole_coupling_size_MHz": 1.3, "highest_NQR_line_MHz": 0.277}, "Cs2": {"Vzz_1e21_V_per_m2": -11.6, "asymmetry": 0.17, "isotope": "133Cs", "quadrupole_coupling_size_MHz": 0.961, "highest_NQR_line_MHz": 0.205}, "Ba": {"Vzz_1e21_V_per_m2": 8.17, "asymmetry": 0.16, "isotope": "137Ba", "quadrupole_coupling_size_MHz": 46.6, "highest_NQR_line_MHz": 23.4}, "Np": {"Vzz_1e21_V_per_m2": null}, "S1": {"Vzz_1e21_V_per_m2": 2.49, "asymmetry": 0.07, "Vzz_axis": "towards a neighbouring Np", "isotope": "33S", "quadrupole_coupling_size_MHz": 4.17, "highest_NQR_line_MHz": 2.09}, "S2": {"Vzz_1e21_V_per_m2": 2.47, "asymmetry": 0.05, "Vzz_axis": "towards a neighbouring Np", "isotope": "33S", "quadrupole_coupling_size_MHz": 4.15, "highest_NQR_line_MHz": 2.08}}}, "ground_state": {"method": "r²SCAN+rVV10", "program": "dft", "energy_above_hull_meV_per_atom": 4, "magnetic_order": "antiferromagnetic", "kind_of_order_is_decided_in_this_method": false}, "notes_on_the_results": {"notes": ["In 10²¹ V/m², Vzz comes out as +8.24 (asymmetry 0.18) at Np. That isn't given as a value, since the f shell may be partly filled, and this calculation can't be relied on for which of its orbitals are filled.", "By Löwdin's projections, S1's p orbital along the axis of Vzz holds 1.49 electrons, and the two across it 1.58 each on average; S2's p orbital along the axis of Vzz holds 1.49 electrons, and the two across it 1.58 each on average. These counts move charge from anions to cations, so they compare only between sites with like neighbours, and to about 0.03 electron. In our tests an imbalance of under 0.2 electron followed the gradient poorly.", "The remaining notes are on the crystal's structure and ground state.", "The magnetic order is undecided, since the lowest states are too close to rank with confidence. The spins lie 7.6 Å or more apart and hardly couple, so they would be paramagnetic at all but the lowest temperatures.", "The gap depends on the order: in r²SCAN+rVV10 and on the same k-points, another state, with a net moment of 2.0 μB per formula unit, has a gap that is 0.13 eV narrower."]}, "run_times": {"this_property": ["r²SCAN+rVV10 single point with electric field gradients (24 atoms, 60 k-points, spin-polarised): 83 s on 16 vCPUs (AMD EPYC).", "r²SCAN+rVV10 single point (24 atoms, 60 k-points, spin-polarised): 57 s on 16 vCPUs (AMD EPYC).", "Together these used 37 vCPU-minutes."]}}